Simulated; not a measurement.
{"formula": "C2H5Cl3O", "space_group": "Pca2_1", "property": "effective masses", "method": {"name": "r²SCAN+rVV10 without spin–orbit coupling or phonons, as the bare bands' conductivity masses, averaged over each edge's carriers at 300 K", "program": "The DFT code and BoltzTraP2 26.3.1"}, "notes": ["A carrier's mass is the harmonic mean over directions.", "The distance to the next band is the least at one k-point, among the states within 0.1 eV of the edge.", "A density-of-states mass gives the effective density of states at 300 K, and can lie under the conductivity mass where a band isn't parabolic.", "Values are capped at 50 mₑ. A heavier mass is only rough, and the interpolation's noise can make it far too light.", "Coordinates of k are in the reciprocal axes of the conventional cell.", "The remaining notes are on the crystal's structure and ground state.", "In a crystal of molecules, the gap in r²SCAN+rVV10 was typically 35 to 45% narrower than by G₀W₀ in our tests."], "values": {"electron_mass_mₑ": 16, "electron_masses_by_direction_mₑ": {"along c": 7.9, "along a": 26, "along b": 35}, "electron_density_of_states_mass_mₑ": 10, "effective_density_of_conduction_states_at_300_K_per_cm3": 8.2e+20, "conduction_bottom_at": "Γ", "distance_to_the_next_conduction_band_eV": 0.0, "hole_mass_mₑ": 36, "hole_masses_by_direction_mₑ": {"along c": 17, "along b": 41, "along a": "over 50"}, "hole_density_of_states_mass_mₑ": 25, "effective_density_of_valence_states_at_300_K_per_cm3": 3.2e+21, "valence_top_at": "near k = (0.5, 0.2, 0.39)", "distance_to_the_next_valence_band_eV": 0.0}, "structure": {"cell": {"a": 19.078, "b": 7.241, "c": 4.337}, "sites": [["C", "4a", 0.1129, 0.1993, 0], ["C", "4a", 0.1755, 0.7265, 0.2726], ["H", "4a", 0.155, 0.7002, 0.0423], ["H", "4a", 0.1372, 0.1371, 0.2012], ["H", "4a", 0.1316, 0.7273, 0.4348], ["H", "4a", 0.2113, 0.6145, 0.335], ["H", "4a", 0.2378, 0.9124, 0.4614], ["O", "4a", 0.2105, 0.9005, 0.2675], ["Cl", "4a", 0.0508, 0.366, 0.1204], ["Cl", "4a", 0.0721, 0.0213, 0.7867], ["Cl", "4a", 0.1807, 0.3022, 0.7779]], "relaxed_in": "r²SCAN+rVV10", "starting_structure": "a measured one from the Crystallography Open Database"}, "ground_state": {"method": "r²SCAN+rVV10", "program": "dft", "energy_above_hull_meV_per_atom": 239, "magnetic_order": "none"}, "notes_on_the_results": {"notes": ["Holes, whose edge lies at a point near k = (0.5, 0.2, 0.39): 17.2 mₑ along c, 40.9 along b and 2100 along a, with a harmonic mean of 36.1. Their density-of-states mass, with all bands and valleys, is 25.2 mₑ. At the edge's own wavevector, the next band lies 0.03 eV lower. Among the states within 0.1 eV of the edge, that vertical distance falls to zero.", "The interpolation failed our checks on a uniform k-mesh of 100 points, so these masses are from one of 224, with any finer points near the band edges.", "The remaining notes are on the crystal's structure and ground state.", "Its volume ends 8% smaller and its cell's c ends 7% shorter than in the measured structure from which it began. The calculation leaves out thermal and zero-point expansion."], "on_the_method": {"known_error": "We have no test on crystals of molecules or on bands as narrow as its electrons' and holes', whose masses depend strongly on the functional, and whose real carriers often hop as small polarons."}}, "run_times": {"this_property": ["r²SCAN+rVV10 single point with band energies, 12 runs (44 atoms, 16 k-points): from 6 s (bands at 1 k-point) to 3.0 min (bands at 320 k-points) on 16 vCPUs, summing to 10 min.", "BoltzTraP2, band interpolation and Boltzmann transport, 2 runs (44 atoms, 8 bands): 4 s (107 irreducible k-points) and 4 s (360 irreducible k-points) on 4 vCPUs (Intel Xeon).", "Together these used 2.7 vCPU-hours."]}}